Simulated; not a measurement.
{"formula": "Ca3Sn2S7", "space_group": "Pbam", "property": "electric field gradients and quadrupole couplings", "method": {"name": "r²SCAN", "program": "dft", "known_error": "In our tests on 74 crystals, 83 quadrupole couplings of various elements lay typically 10% from the measured ones, and within 25% four times in five, though small ones can be far off."}, "notes": ["The gradients are for atoms at rest. Vzz is the tensor's principal value of largest size. A coupling is the size of eQVzz/h, for the isotope's tabulated quadrupole moment Q (Stone, IAEA, INDC(NDS)-0833, 2021). A site's number counts its element's sites in the structure's order.", "Spin–orbit coupling is left out, which can move the gradients at and beside Sn. In our tests it moved some heavy elements' by next to nothing, and Bi's in Bi₂Se₃ by over half."], "caution": "Some of these results are doubtful; see the notes after them.", "values": {"sites": {"Ca1": {"Vzz_1e21_V_per_m2": 0.98, "asymmetry": 0.1, "isotope": "43Ca", "quadrupole_coupling_size_MHz": 0.97, "highest_NQR_line_MHz": 0.208}, "Ca2": {"Vzz_1e21_V_per_m2": 0.7, "asymmetry": 0.86, "isotope": "43Ca", "quadrupole_coupling_size_MHz": 0.688, "highest_NQR_line_MHz": 0.136}, "Sn": {"Vzz_1e21_V_per_m2": -7.9, "asymmetry": 0.51}, "S1": {"Vzz_1e21_V_per_m2": 9.38, "asymmetry": 0.12, "Vzz_axis": "towards a neighbouring Sn", "isotope": "33S", "quadrupole_coupling_size_MHz": 15.7, "highest_NQR_line_MHz": 7.89}, "S2": {"Vzz_1e21_V_per_m2": -14.5, "asymmetry": 0.38, "Vzz_axis": "at 88° to its shortest bond (to Sn)", "isotope": "33S", "quadrupole_coupling_size_MHz": 24.3, "highest_NQR_line_MHz": 12.4}, "S3": {"Vzz_1e21_V_per_m2": 8.94, "asymmetry": 0.1, "Vzz_axis": "towards a neighbouring Sn", "isotope": "33S", "quadrupole_coupling_size_MHz": 15.0, "highest_NQR_line_MHz": 7.51}, "S4": {"Vzz_1e21_V_per_m2": 13.5, "asymmetry": 0.2, "Vzz_axis": "towards a neighbouring Sn", "isotope": "33S", "quadrupole_coupling_size_MHz": 22.7, "highest_NQR_line_MHz": 11.4}}}, "structure": {"cell": {"a": 11.305, "b": 12.496, "c": 3.857}, "sites": [["Ca", "2a", 0, 0, 0], ["Ca", "4g", 0.1132, 0.3469, 0], ["Sn", "4h", 0.2146, 0.6052, 0.5], ["S", "2d", 0, 0.5, 0.5], ["S", "4g", 0.1435, 0.7082, 0], ["S", "4h", 0.0815, 0.1767, 0.5], ["S", "4h", 0.2054, 0.9285, 0.5]], "relaxed_in": "r²SCAN", "starting_structure": "a calculated one from the Alexandria database"}, "ground_state": {"method": "r²SCAN", "program": "dft", "energy_above_hull_meV_per_atom": 78, "magnetic_order": "none"}, "notes_on_the_results": {"notes": ["By Löwdin's projections, S1's p orbital along the axis of Vzz holds 1.45 electrons, and the two across it 1.72 each on average; S2's p orbital along the axis of Vzz holds 1.78 electrons, and the two across it 1.41 each on average; S4's p orbital along the axis of Vzz holds 1.33 electrons, and the two across it 1.72 each on average. These counts move charge from anions to cations, so they compare only between sites with like neighbours, and to about 0.03 electron. In our tests such counts followed large changes of a gradient, but not always those of about 10%.", "Where the asymmetry is near 1, Vzz's sign and axis say little.", "The remaining notes are on the crystal's structure and ground state.", "Another structure of this formula, one from the Materials Project in space group Ima2, lies 42 meV per atom below the crystal.", "At its size, the gap in r²SCAN is typically 20 to 40% too narrow, by our tests, and can be under half the real one."]}, "run_times": {"this_property": ["r²SCAN single point with electric field gradients (24 atoms, 84 k-points): 6 s on 16 vCPUs (AMD EPYC).", "r²SCAN single point (24 atoms, 84 k-points): 9 s on 16 vCPUs (AMD EPYC).", "Together these used 4.0 vCPU-minutes."]}}